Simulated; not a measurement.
{"formula": "HfBi4", "space_group": "P4/mcc", "property": "relaxed structure and formation energy", "method": {"name": "r²SCAN+rVV10", "program": "our DFT code"}, "notes": ["A learned potential took the relaxation's first steps, and DFT finished it. No distortion of lower symmetry was looked for, except any that an order of spins or orbitals brings, so the crystal may be unstable against one.", "The hull is built from a list of measured and predicted phases of these elements, in the same method. Most of those were relaxed by a learned potential and then loosely by DFT, which in a few left the potential's cell as it was.", "In our tests the cohesive energies of 22 transition metals missed by 0.4 eV per atom on average, and a compound carries its elements' errors in proportion.", "Without spin–orbit coupling, which lowers free atoms of Tl, Pb, Bi and Po, the cohesive energy is too high.", "The states at the Fermi level are averaged over about 0.1 eV.", "The formation energy is relative to hcp Hf and rhombohedral Bi.", "Our list of phases has no other structure of this formula, so none was compared."], "structure": {"cell": {"a": 7.185, "c": 5.87}, "sites": [["Hf", "2a", 0, 0, 0.25], ["Bi", "8m", 0.1606, 0.3395, 0]], "relaxed_in": "r²SCAN+rVV10", "before_relaxation": {"source": "a calculated one, made by putting other elements into a structure from the Materials Project or the Crystallography Open Database and relaxing it with the learned potential PET-OMat", "space_group": "P4/mcc", "cell": {"a": 7.292, "c": 5.901}, "sites": [["Hf", "2a", 0, 0, 0.25], ["Bi", "8m", 0.1614, 0.3399, 0]]}}, "values": {"formation_energy_eV_per_atom": -0.009, "energy_above_hull_meV_per_atom": 118, "cohesive_energy_eV_per_atom": 3.38, "band_gap_eV": 0.0, "states_at_fermi_level_per_eV_per_atom": 0.7, "unenhanced_sommerfeld_coefficient_mJ_per_K2_per_mol_of_atoms": 1.65, "density_g_per_cm3": 11.12, "volume_Å3_per_atom": 30.3, "magnetic_order": "none", "formation_energy_with_spin_orbit_eV_per_atom": -0.025, "band_gap_with_spin_orbit_eV": 0.0, "states_at_fermi_level_with_spin_orbit_per_eV_per_atom": 0.6, "dimensions_of_bonding": 3, "is_polar": false, "nearest_neighbours_Å": {"Hf–Hf": 2.93, "Hf–Bi": 3.07}, "neighbours": {"Hf": "2 Hf at 2.93 Å and 8 Bi at 3.07 Å", "Bi": "2 Hf at 3.07 Å and 3 Bi (1 at 3.26 and 2 at 3.45 Å)"}, "lowest_mixture_of_other_formulas": [{"formula": "HfBi2", "space_group": "I4/mcm", "share_of_atoms": 0.6, "formation_energy_eV_per_atom": -0.211, "structure_is_from": "Alexandria"}, {"formula": "Bi", "share_of_atoms": 0.4}], "energy_above_that_mixture_meV_per_atom": 118}, "notes_on_the_results": {"notes": ["The values with spin–orbit coupling rest on a further run, with no atom moved. All the others leave it out. In our tests on six compounds, our DFT code and VASP differed by 0.01 eV per atom on average in the coupling's effect on the formation energy. The coupling's change in the states at the Fermi level is only rough, above all near a band's edge, since its tetrahedra aren't corrected for the bands' curvature.", "No lower state came from starting with parallel or opposed spins."], "on_the_method": {"known_error": "On compounds with a large volume per atom in our tests, it missed measured formation enthalpies by 0.06 eV per atom and volumes by 1.7% on average. Its competing phases and elements may have used any of our builds. Put on one zero, their energies agreed within 0.13 meV per atom in nine of ten, but about one magnetic run in fifty ended in another state."}}, "run_times": {"relaxation_and_ground_state": ["Our DFT code, r²SCAN+rVV10 single point, 8 runs (10 atoms): from 11 s (150 k-points, light settings) to 26 s (108 k-points, spin-polarised, light settings) on 4 vCPUs, summing to 2.3 min.", "Our DFT code, r²SCAN+rVV10 single point, 4 runs (20 atoms, spin-polarised, light settings): from 13 s (54 k-points) to 15 s (75 k-points) on 16 vCPUs (AMD EPYC), summing to 57 s.", "Our DFT code, r²SCAN+rVV10 relaxation (10 atoms, 128 k-points, 8 steps): 14 s on 16 vCPUs (AMD EPYC).", "Our DFT code, r²SCAN+rVV10 single point with band energies (10 atoms, 144 k-points, bands at 98 k-points): 11 s on 16 vCPUs (AMD EPYC).", "Our DFT code, r²SCAN+rVV10 single point with density of states (10 atoms, 64 k-points, 512-point k-mesh for the density of states): 11 s on 16 vCPUs (AMD EPYC).", "Our DFT code, r²SCAN+rVV10+SOC single point with density of states (10 atoms, 64 k-points, 512-point k-mesh for the density of states): 25 s on 16 vCPUs (AMD EPYC).", "Together these used 41 vCPU-minutes."]}}